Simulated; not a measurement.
{"formula": "Bi2O3", "space_group": "P2_1/c", "property": "relaxed structure and ground state", "method": {"name": "optB88-vdW", "program": "VASP 6.6.1", "in_general": "The crystal is relaxed with density functional theory in VASP, a plane-wave PAW code, using optB88-vdW, a nonlocal van der Waals functional, with spin. DFT starts from a learned potential's guess (PET-MAD or PET-OMat) where that lies near the starting structure, and from the starting structure too where the guess goes far. A few collinear magnetic orders are tried wherever a moment survives, and the relaxation keeps the starting symmetry unless such an order lowers it. All this is at 0 K, for perfectly ordered crystals, without zero-point energy, spin–orbit coupling or a Hubbard U. VASP gives the energies, forces and stresses, and our own optimiser moves the atoms and the cell, with the stress corrected for the finite cutoff.", "caveats": ["Spin–orbit coupling, which is left out, may narrow this gap. In our tests on 266 insulators with bismuth, pooled over methods from PBE and r²SCAN to hybrids and G₀W₀, it took 0.45 eV off the gap in the median, and up to 1.7."]}, "values": {"volume_Å3_per_atom": 16.76, "density_g_per_cm3": 9.23, "formation_energy_eV_per_atom": -1.379, "band_gap_eV": 2.21, "least_direct_gap_eV": 2.47, "magnetic_order": "none"}, "structure": {"cell": {"a": 5.928, "b": 8.158, "c": 7.497, "beta": 112.41}, "sites": [["Bi", "4e", 0.0234, 0.1874, 0.3664], ["Bi", "4e", 0.4616, 0.5433, 0.7245], ["O", "4e", 0.2292, 0.533, 0.9856], ["O", "4e", 0.2641, 0.5518, 0.3762], ["O", "4e", 0.2778, 0.2042, 0.2069]], "relaxed_in": "optB88-vdW", "starting_structure": "a measured one from the Crystallography Open Database", "before_relaxation": {"space_group": "P2_1/c", "cell": {"a": 5.844, "b": 8.157, "c": 7.503, "beta": 112.97}, "sites": [["Bi", "4e", 0.0227, 0.1837, 0.3615], ["Bi", "4e", 0.4599, 0.5426, 0.7238], ["O", "4e", 0.232, 0.5283, 0.9894], ["O", "4e", 0.2649, 0.5477, 0.3728], ["O", "4e", 0.2771, 0.1957, 0.2074]]}}, "measured": ["Measured at an unlisted temperature: a = 5.844 Å, b = 8.157 Å, c = 7.503 Å and β = 112.97° (Ivanov et al., Powder Diffraction 16, 227, 2001; COD 1526458). The relaxed volume is 1.8% larger. In the measured cell, the relaxed fractional coordinates put every atom within 0.07 Å of its measured place."], "notes_on_the_results": {"notes": ["Relaxed Bi₂O₃: space group P2_1/c, 20 atoms in the primitive cell, 16.76 Å³ per atom, 9.23 g/cm³", "Neighbours: Bi1 has 5 O at 2.17 to 2.58 Å. Bi2 has 6 O at 2.18 to 2.79 Å. O1 has 4 Bi at 2.17 to 2.79 Å. O2 has 3 Bi (1 at 2.18, 1 at 2.25 and 1 at 2.42 Å). O3 has 4 Bi at 2.26 to 2.58 Å. The shortest Bi–Bi distance is 3.47 Å.", "Formation energy: −1.379 eV per atom, from rhombohedral Bi (space group R-3m) and O₂ molecules.", "Magnetism: no moments survive from a start with parallel spins.", "Band gap (optB88-vdW): 2.21 eV, indirect, from a point near k = (0.15, 0, −0.51) to Γ. The least direct gap is 2.47 eV, at a point near k = (0.29, 0, 0.29). Spin–orbit coupling, which is left out, may narrow this gap. In our tests on 266 insulators with bismuth, pooled over methods from PBE and r²SCAN to hybrids and G₀W₀, it took 0.45 eV off the gap in the median, and up to 1.7. Here k is in the reciprocal axes of the conventional cell."]}, "run_times": {"this_calculation": ["VASP, optB88-vdW single point, 2 runs (20 atoms): 2.3 min (20 k-points, spin-polarised, light settings) and 2.8 min (72 k-points) on 32 vCPUs.", "The learned potential PET-OMat, finite-difference Hessian to precondition DFT's relaxation (20 atoms): 9 s on 4 vCPUs (Intel Xeon).", "VASP, optB88-vdW relaxation (20 atoms, 20 k-points, 5 steps): 6.1 min on 32 vCPUs (AMD EPYC).", "VASP, optB88-vdW single point with band energies (20 atoms, 36 k-points, bands at 114 k-points): 8.3 min on 32 vCPUs (AMD EPYC).", "Together these used 10 vCPU-hours."]}}